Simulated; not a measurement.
{"material": "amorphous Nb₀.₈Ti₀.₂O₂.₄ on Si", "family": "amorphous insulators on silicon, germanium and other cubic channels", "design": {"channel": "Si", "host": "Nb", "guest": "Ti", "share": 0.2, "nitrogen": 0}, "what": "one cell of amorphous Nb₀.₈Ti₀.₂O₂.₄", "formula": "Nb24Ti6O72", "method": "Quenched from the melt with the learned potential PET-MAD, which also gave the vibrations, and relaxed with its cell in r²SCAN (our DFT code). The gap with vibrations is from one snapshot, so its difference from the gap at rest is noisy. A gap is at Γ. It passes over one filled level for every 20 anions, and up to as many empty ones that are spread over fewer than ten atoms. The number of empty levels that are passed over is 0 in r²SCAN, 0 in HSE06, and in dielectric-dependent PBE0 0 at rest and 2 in the snapshot. So those four gaps may not all end on the same level. With no empty level passed over in each, and the same filled ones, the gaps would be 3.38, 4.41, 4.95 and 3.90 eV. Our DFT code is version 0.2.0, and VASP is version 6.6.1, in our patched build r10. PET-MAD gives forces in two ways, as the gradient of its energy and by a quicker direct prediction, which needn't agree with it. This cell was quenched with the gradient, and the glasses in the method's own check against measurements with the direct forces. The optical permittivity is from r²SCAN in VASP.", "check_against_measurements": {"summary": "This method failed its check, against internal photoemission from one group on 12 channels and photoemission from seven groups on silicon. Between channels, a change in the insulator's conduction edge over the channel's valence edge was 0.68 eV off (root mean square), where 0.5 was allowed and predicting no change gives 0.70. A change of insulator was 0.69 eV off for electrons, against 0.64, and 0.87 for holes, against 0.92. Without silica, both were about twice as far off as predicting no change. Against internal photoemission, the conduction edges of insulators other than silica lay 0.5 eV too low on silicon, on average, and 0.5 eV too high on germanium. Barriers for holes were 0.7 eV too high on average, and Al₂O₃'s and HfO₂'s on silicon 0.9 to 2.3 eV too high. Nine of the alloy channels weren't compared, SiGe among them. The channel's gap, which the barrier for electrons subtracts, is unchecked, as are the density, the permittivity and the bonds.", "properties": {}}, "caveats": ["By our own rule, a cell is partly crystallised if its cations' strongest Bragg peak is over half a perfect crystal's. Glassy ones have 0.15 to 0.4 of it, and some lie between.", "The hybrid's gaps of these glasses can miss those of real films by about 2 eV either way. Silica's is 9.9 eV against a measured 8.9 (Afanas'ev and Stesmans, 2000)."], "quench_ps": 14.1, "partly_crystallised": false, "density_g_cm3": 3.979, "optical_permittivity_zz": 4.438, "gap_ev": {"r2scan": 3.379, "hse06": 4.409, "dielectric_dependent_pbe0": 4.951, "dielectric_dependent_pbe0_with_vibrations": null}, "cations": {"Nb": {"anions_around": 5.583, "median_bond_angstrom": 1.941}, "Ti": {"anions_around": 5.0, "median_bond_angstrom": 1.886}}, "largest_force_left_ev_angstrom": 0.038, "structure_from_learned_potential": {"lattice_angstrom": [[11.628, 0.0, 0.0], [0.0, 11.628, 0.0], [0.0, 0.0, 11.628]], "sites_fractional": [["O", 0.0411, 0.3299, 0.272], ["O", 0.3146, 0.2041, 0.9533], ["O", 0.7079, 0.0335, 0.792], ["O", 0.2388, 0.6201, 0.3721], ["Ti", 0.7705, 0.2018, 0.2336], ["O", 0.4495, 0.6663, 0.2043], ["O", 0.227, 0.0285, 0.8484], ["O", 0.417, 0.4663, 0.3355], ["O", 0.2235, 0.6703, 0.1303], ["Ti", 0.7097, 0.7089, 0.6716], ["Nb", 0.8543, 0.0865, 0.7756], ["Nb", 0.9626, 0.4158, 0.1381], ["O", 0.3566, 0.0796, 0.6365], ["O", 0.4275, 0.8525, 0.7727], ["Nb", 0.3057, 0.8001, 0.6788], ["O", 0.0353, 0.2368, 0.4747], ["O", 0.8379, 0.2198, 0.3782], ["Nb", 0.7464, 0.3595, 0.9054], ["O", 0.4351, 0.3358, 0.0684], ["O", 0.3753, 0.8684, 0.547], ["O", 0.8841, 0.9228, 0.663], ["O", 0.851, 0.4806, 0.8159], ["O", 0.0554, 0.5064, 0.4525], ["O", 0.6943, 0.3288, 0.2093], ["Nb", 0.6761, 0.9011, 0.4954], ["O", 0.4849, 0.1037, 0.0869], ["Nb", 0.0815, 0.7248, 0.1086], ["Nb", 0.3247, 0.5678, 0.2503], ["O", 0.1507, 0.5056, 0.6783], ["O", 0.2356, 0.963, 0.4026], ["O", 0.4332, 0.0151, 0.317], ["O", 0.2554, 0.7003, 0.8142], ["O", 0.2918, 0.6633, 0.5918], ["O", 0.7136, 0.723, 0.1191], ["Ti", 0.097, 0.9192, 0.3719], ["Nb", 0.2021, 0.542, 0.5215], ["O", 0.8992, 0.3843, 0.5719], ["Nb", 0.9251, 0.1167, 0.4816], ["Nb", 0.5966, 0.7266, 0.2309], ["Ti", 0.6919, 0.4386, 0.3321], ["O", 0.2825, 0.4147, 0.5009], ["O", 0.7826, 0.7365, 0.8195], ["Nb", 0.2724, 0.3286, 0.0566], ["O", 0.4609, 0.2868, 0.8149], ["O", 0.6174, 0.8387, 0.3496], ["Ti", 0.4893, 0.2177, 0.9754], ["Nb", 0.5369, 0.0086, 0.2005], ["Nb", 0.5621, 0.9408, 0.8082], ["Nb", 0.3162, 0.1536, 0.7826], ["O", 0.2485, 0.4377, 0.9374], ["O", 0.4842, 0.0713, 0.8566], ["O", 0.7133, 0.4749, 0.4885], ["O", 0.586, 0.3279, 0.3911], ["O", 0.9151, 0.6999, 0.9808], ["O", 0.6314, 0.8623, 0.6651], ["O", 0.0675, 0.5714, 0.8869], ["O", 0.1703, 0.8884, 0.6744], ["O", 0.8597, 0.4424, 0.3063], ["O", 0.5489, 0.0074, 0.5057], ["O", 0.8345, 0.927, 0.0169], ["O", 0.6146, 0.458, 0.8944], ["O", 0.7951, 0.9964, 0.455], ["Nb", 0.0172, 0.851, 0.6215], ["Nb", 0.9269, 0.6263, 0.826], ["O", 0.0135, 0.7247, 0.7234], ["Ti", 0.106, 0.9814, 0.9314], ["O", 0.6278, 0.578, 0.6858], ["O", 0.8454, 0.2256, 0.8537], ["O", 0.384, 0.1962, 0.446], ["O", 0.9848, 0.0161, 0.8403], ["O", 0.6843, 0.0689, 0.2311], ["O", 0.0812, 0.0728, 0.0551], ["O", 0.4911, 0.3829, 0.6005], ["O", 0.0089, 0.5674, 0.1441], ["O", 0.0342, 0.0006, 0.5077], ["O", 0.0733, 0.3368, 0.0576], ["O", 0.2201, 0.2144, 0.1744], ["O", 0.6198, 0.8555, 0.9258], ["O", 0.6439, 0.5807, 0.2891], ["O", 0.8458, 0.6142, 0.655], ["Nb", 0.7746, 0.4633, 0.6347], ["Nb", 0.9678, 0.3776, 0.4191], ["O", 0.3888, 0.5165, 0.7762], ["O", 0.5366, 0.8627, 0.1408], ["O", 0.0674, 0.8216, 0.2333], ["O", 0.736, 0.7515, 0.5202], ["Nb", 0.2198, 0.5456, 0.8173], ["O", 0.6462, 0.247, 0.9688], ["Nb", 0.773, 0.7967, 0.9838], ["Nb", 0.0659, 0.1704, 0.1811], ["O", 0.2545, 0.4484, 0.1737], ["Nb", 0.3851, 0.0217, 0.4842], ["O", 0.1077, 0.8341, 0.9889], ["O", 0.9016, 0.2161, 0.1478], ["O", 0.033, 0.0624, 0.2984], ["O", 0.871, 0.1527, 0.6265], ["Nb", 0.441, 0.3428, 0.453], ["O", 0.0464, 0.795, 0.4723], ["O", 0.2231, 0.2569, 0.7342], ["O", 0.6931, 0.3533, 0.7257], ["Nb", 0.5179, 0.4285, 0.759], ["O", 0.8344, 0.4159, 0.0335]]}, "structure_after_r2scan": {"lattice_angstrom": [[11.68, -0.179, -0.12], [-0.179, 11.441, -0.045], [-0.12, -0.045, 11.461]], "sites_fractional": [["O", 0.0331, 0.3344, 0.2789], ["O", 0.3141, 0.2006, 0.9583], ["O", 0.6963, 0.0424, 0.7701], ["O", 0.2365, 0.6173, 0.3699], ["Ti", 0.7657, 0.2045, 0.2348], ["O", 0.4607, 0.6682, 0.2121], ["O", 0.2289, 0.0323, 0.8443], ["O", 0.407, 0.463, 0.329], ["O", 0.2339, 0.6908, 0.1334], ["Ti", 0.7061, 0.6958, 0.663], ["Nb", 0.8477, 0.0772, 0.8026], ["Nb", 0.9666, 0.4247, 0.1426], ["O", 0.3816, 0.0795, 0.6423], ["O", 0.4235, 0.852, 0.777], ["Nb", 0.2987, 0.7941, 0.6833], ["O", 0.0214, 0.2432, 0.4764], ["O", 0.8246, 0.2273, 0.3859], ["Nb", 0.7426, 0.3562, 0.913], ["O", 0.4276, 0.342, 0.0772], ["O", 0.3783, 0.8603, 0.5466], ["O", 0.8441, 0.876, 0.6224], ["O", 0.8544, 0.4759, 0.8194], ["O", 0.04, 0.5111, 0.4547], ["O", 0.6779, 0.327, 0.2142], ["Nb", 0.6904, 0.8952, 0.5086], ["O", 0.4768, 0.109, 0.1044], ["Nb", 0.091, 0.737, 0.1086], ["Nb", 0.3278, 0.5759, 0.2466], ["O", 0.143, 0.4962, 0.6755], ["O", 0.2326, 0.9727, 0.4141], ["O", 0.4354, 0.9911, 0.3238], ["O", 0.2514, 0.6979, 0.8185], ["O", 0.2873, 0.6533, 0.5934], ["O", 0.7326, 0.7596, 0.1165], ["Ti", 0.0943, 0.9287, 0.3794], ["Nb", 0.1946, 0.5357, 0.5145], ["O", 0.9232, 0.3734, 0.6089], ["Nb", 0.9144, 0.1183, 0.4927], ["Nb", 0.61, 0.7363, 0.2255], ["Ti", 0.698, 0.4442, 0.327], ["O", 0.274, 0.4075, 0.4927], ["O", 0.7697, 0.7181, 0.8297], ["Nb", 0.2615, 0.3245, 0.0579], ["O", 0.462, 0.2871, 0.8253], ["O", 0.6281, 0.8482, 0.3419], ["Ti", 0.4837, 0.2239, 0.9905], ["Nb", 0.5363, 0.002, 0.2041], ["Nb", 0.5572, 0.945, 0.8075], ["Nb", 0.3269, 0.1589, 0.7809], ["O", 0.2338, 0.4184, 0.923], ["O", 0.4862, 0.0691, 0.8721], ["O", 0.7839, 0.4533, 0.4742], ["O", 0.5877, 0.3638, 0.412], ["O", 0.9231, 0.7195, 0.9814], ["O", 0.6282, 0.8419, 0.671], ["O", 0.068, 0.5721, 0.8904], ["O", 0.1743, 0.8839, 0.6703], ["O", 0.8613, 0.4435, 0.2803], ["O", 0.5653, 0.9974, 0.5133], ["O", 0.8415, 0.9603, 0.944], ["O", 0.6199, 0.4612, 0.8993], ["O", 0.7981, 0.9976, 0.4398], ["Nb", 0.0032, 0.8612, 0.6259], ["Nb", 0.9305, 0.6303, 0.8324], ["O", 0.0097, 0.7394, 0.7383], ["Ti", 0.1016, 0.9868, 0.9128], ["O", 0.6285, 0.5558, 0.6755], ["O", 0.8515, 0.2182, 0.8746], ["O", 0.3997, 0.1908, 0.4369], ["O", 0.9955, 0.993, 0.7834], ["O", 0.6871, 0.0652, 0.2235], ["O", 0.0635, 0.0834, 0.0347], ["O", 0.4747, 0.3745, 0.6103], ["O", 0.0208, 0.5784, 0.1424], ["O", 0.0292, 0.0083, 0.5207], ["O", 0.0719, 0.332, 0.0628], ["O", 0.2133, 0.2128, 0.1791], ["O", 0.627, 0.8649, 0.9254], ["O", 0.6621, 0.5905, 0.282], ["O", 0.8486, 0.6124, 0.6588], ["Nb", 0.7952, 0.4468, 0.6485], ["Nb", 0.9431, 0.3814, 0.4263], ["O", 0.3908, 0.5192, 0.7861], ["O", 0.5338, 0.8611, 0.1291], ["O", 0.0712, 0.8303, 0.2378], ["O", 0.7069, 0.7284, 0.5076], ["Nb", 0.2163, 0.5375, 0.8137], ["O", 0.646, 0.2455, 0.982], ["Nb", 0.781, 0.8127, 0.9687], ["Nb", 0.056, 0.1725, 0.1759], ["O", 0.2535, 0.463, 0.1548], ["Nb", 0.3977, 0.0108, 0.489], ["O", 0.1152, 0.8472, 0.9855], ["O", 0.8927, 0.2155, 0.1469], ["O", 0.0296, 0.0642, 0.297], ["O", 0.8671, 0.1351, 0.6427], ["Nb", 0.4352, 0.3454, 0.453], ["O", 0.0429, 0.7999, 0.4828], ["O", 0.2332, 0.2551, 0.7223], ["O", 0.6981, 0.3407, 0.7329], ["Nb", 0.5174, 0.4349, 0.7615], ["O", 0.8361, 0.4208, 0.0373]]}, "notes_on_the_results": {"why_null": "Values of dielectric_dependent_pbe0_with_vibrations that aren't known to be sound are left out."}, "run_times": ["r²SCAN and HSE06 on the channel's crystal in our DFT code (8 atoms): 26 s on 16 vCPUs (Intel Xeon).", "melt and quench of the insulator on the channel with PET-MAD, 10 runs (223 atoms): 763 to 1,751 s each on 16 vCPUs (AMD EPYC, Intel Xeon).", "r²SCAN relaxation of the stack in our DFT code, 10 runs (223 atoms): 182 to 575 s each on 16 vCPUs (AMD EPYC, Intel Xeon).", "melt, quench and vibrations of the glass with PET-MAD, on its energy's gradient, 6 runs (102 atoms): 1,622 to 1,742 s each on 4 vCPUs (Intel Xeon).", "r²SCAN relaxation of the glass in our DFT code, 6 runs (102 atoms): 214 to 2,895 s each on 16 vCPUs (AMD EPYC, Intel Xeon).", "levels of the glass in our DFT code, once with HSE06 and twice with dielectric-dependent PBE0, 6 runs (102 atoms): 273 to 605 s each on 16 vCPUs (AMD EPYC, Intel Xeon)."]}